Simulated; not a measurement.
{"formula": "Ag2HgSnTe4", "space_group": "I-42m", "property": "relaxed structure and formation energy", "method": {"name": "r²SCAN+rVV10", "program": "dft", "known_error": "On compounds with a large volume per atom in our tests, it missed measured formation enthalpies by 0.06 eV per atom and volumes by 1.7% on average. Its competing phases and elements may have used any of our builds. Put on one zero, their energies agreed within 0.13 meV per atom in nine of ten, but about one magnetic run in fifty ended in another state."}, "notes": ["A learned potential took the relaxation's first steps, and DFT finished it. No distortion of lower symmetry was looked for, except any that an order of spins or orbitals brings, so the crystal may be unstable against one.", "The values with spin–orbit coupling rest on a further run, with no atom moved. All the others leave it out.", "The hull is built from a list of measured and predicted phases of these elements, in the same method. Most of those were relaxed by a learned potential and then loosely by DFT, which in a few left the potential's cell as it was.", "In our tests the cohesive energies of 22 transition metals missed by 0.4 eV per atom on average, and a compound carries its elements' errors in proportion.", "Our list of phases has no other structure of this formula, so none was compared.", "r²SCAN+rVV10 puts Cu's and Ag's filled d levels too high, so such a compound's gap is typically 0.6 to 1.1 eV too narrow, and can close."], "caution": "Some of these results are doubtful; see the notes after them.", "structure": {"cell": {"a": 6.433, "c": 12.883}, "sites": [["Ag", "4d", 0, 0.5, 0.25], ["Hg", "2a", 0, 0, 0], ["Sn", "2b", 0, 0, 0.5], ["Te", "8i", 0.2457, 0.2457, 0.3706]], "relaxed_in": "r²SCAN+rVV10", "before_relaxation": {"source": "a calculated one, made by putting other elements into a structure from the Materials Project or the Crystallography Open Database and relaxing it with the learned potential PET-OMat", "space_group": "I-42m", "cell": {"a": 6.552, "c": 13.047}, "sites": [["Ag", "4d", 0, 0.5, 0.25], ["Hg", "2a", 0, 0, 0], ["Sn", "2b", 0, 0, 0.5], ["Te", "8i", 0.2456, 0.2456, 0.3699]]}}, "values": {"formation_energy_eV_per_atom": -0.139, "energy_above_hull_meV_per_atom": 20, "cohesive_energy_eV_per_atom": 2.71, "band_gap_eV": 0.0, "states_at_fermi_level_per_eV_per_atom": 0.009, "unenhanced_sommerfeld_coefficient_mJ_per_K2_per_mol_of_atoms": 0.02, "density_g_per_cm3": 6.51, "volume_Å3_per_atom": 33.32, "magnetic_order": "none", "formation_energy_with_spin_orbit_eV_per_atom": -0.14, "band_gap_with_spin_orbit_eV": 0.0, "states_at_fermi_level_with_spin_orbit_per_eV_per_atom": 0.007, "dimensions_of_bonding": 3, "is_polar": false, "nearest_neighbours_Å": {"Ag–Te": 2.75, "Sn–Te": 2.79, "Hg–Te": 2.85}, "neighbours": {"Ag": "4 Te at 2.75 Å [AgTe₄ tetrahedron]", "Hg": "4 Te at 2.85 Å [HgTe₄ tetrahedron]", "Sn": "4 Te at 2.79 Å [SnTe₄ tetrahedron]", "Te": "2 Ag at 2.75 Å, 1 Sn at 2.79 Å and 1 Hg at 2.85 Å"}, "lowest_mixture_of_other_formulas": [{"formula": "AgSnTe2", "space_group": "R-3m", "share_of_atoms": 0.5, "formation_energy_eV_per_atom": -0.208, "structure_is_by_analogy": true}, {"formula": "HgTe", "space_group": "F-43m", "share_of_atoms": 0.25, "formation_energy_eV_per_atom": -0.161, "structure_is_from": "the Materials Project"}, {"formula": "Ag2Te", "space_group": "P2_1/c", "share_of_atoms": 0.188, "formation_energy_eV_per_atom": -0.081, "structure_is_from": "the Materials Project"}, {"formula": "Te", "share_of_atoms": 0.062}], "energy_above_that_mixture_meV_per_atom": 20}, "notes_on_the_results": {"notes": ["The states at the Fermi level are averaged over about 0.1 eV. The mesh of k-points doesn't resolve so few, so they and the Sommerfeld coefficient are only rough.", "Through its 4 Te, Ag shares corners with 4 Ag (Ag–Te–Ag 111°), 4 Hg and 4 Sn. Through its 4 Te, Hg shares corners with 8 Ag and 4 Sn. Through its 4 Te, Sn shares corners with 8 Ag and 4 Hg.", "The formation energy is relative to fcc Ag, solid Hg, grey Sn and trigonal Te.", "The relaxed crystal is itself among the listed phases, one from Alexandria.", "No lower state came from starting with parallel spins.", "Any gap is under 0.05 eV, as the valence and conduction bands touch or nearly do. They are at most 0.01 eV apart.", "With spin–orbit coupling it has no gap, as the valence and conduction bands overlap by at least 0.04 eV. Without it there is none, as they touch."]}, "run_times": {"relaxation_and_ground_state": ["The learned potential PET-MAD, first guess at the structure, which DFT may not use (8 atoms): 12 s on 4 vCPUs (Intel Xeon).", "r²SCAN+rVV10 single point, 5 runs (8 atoms): from 8 s (147 k-points, light settings) to 53 s (392 k-points) on 4 vCPUs, summing to 1.8 min.", "r²SCAN+rVV10 relaxation (8 atoms, 147 k-points, 5 steps): 18 s on 4 vCPUs (Intel Xeon 6975P-C).", "r²SCAN+rVV10 single point with band energies, 3 runs (8 atoms, 200 k-points): from 21 s (bands at 3 k-points) to 2.3 min (bands at 278 k-points) on 4 vCPUs (Intel Xeon), summing to 3.9 min.", "r²SCAN+rVV10 single point with density of states (8 atoms, 75 k-points, 600-point k-mesh for the density of states): 49 s on 4 vCPUs (Intel Xeon 6975P-C).", "r²SCAN+rVV10+SOC single point with density of states (8 atoms, 75 k-points, 600-point k-mesh for the density of states): 5.4 min on 4 vCPUs (Intel Xeon 6975P-C).", "r²SCAN+rVV10+SOC single point with band energies (8 atoms, 75 k-points, bands at 9 k-points): 33 s on 4 vCPUs (Intel Xeon 6975P-C).", "Together these used 52 vCPU-minutes."]}}